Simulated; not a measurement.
{"material": "amorphous SiO₂/largely crystalline HfO₂ with an oxide layer of 75% Th and 25% Sr", "family": "dipole layers between amorphous silica and largely crystalline hafnia", "design": {"dopant": "Sr", "codopant": "Th", "share": 75}, "added_cations_1e14_per_cm2": {"Sr": 1.81, "Th": 5.44}, "method": "Learned potentials made this structure. NEP89 quenched the two films, and PET-MAD relaxed them, and then, with every mass set to 25 u, melted the middle of the stack at 5000 K, held it at 3200 K for 4.5 ps, cooled it to 1400 K in 9 ps and then to 100 K, and relaxed it. r²SCAN at 500 eV (PAW, Γ point, dipole correction) then relaxed it for up to 12 steps, towards 0.12 eV/Å. Atoms tagged 0 stayed where the potentials put them, and those tagged 2 moved as one body. The undoped stacks' and crystalline oxides' values were calculated beforehand in the DFT code, with the same PAW files. A threshold shift is the vacuum step of a blank, which is the same stack with a layer of HfO₂, less this stack's.", "check_against_measurements": "This method missed its check: for six elements, differences between mean shifts were 0.32 V off, where 0.25 was allowed and predicting no change gives 0.44. That supports a large change's direction, and not its size. The other quantities are unchecked. Measured with Sr alone, in other stacks: the most negative of five caps of unknown dose (Kirsch et al., Applied Physics Letters, 2008), whose shifts were 0.25 to 0.6 V in size (Sivasubramani et al., VLSI Symposium 2007). No measured shift was compared for Th.", "limits": "There is no silicon channel, gate metal or fixed charge, and the layer was put at the interface by hand. The potentials have no explicit long-range electrostatics. PET-MAD's energies favour large dipoles more than r²SCAN's do, so it probably exaggerates differences between layers. The slab's free faces can set its gap. The melt's height is fixed by an assumed volume for each oxide, which the added thickness mostly repeats.", "note": "This is one small glass. Its step scatters from glass to glass by 0.6 to 1.2 V, depending on the layer, so only the mean of many is a prediction. A state's shares are as the DFT code divides it among the atoms, and another division would give other shares.", "zero_of_the_shifts": "The blank only adds HfO₂ to HfO₂, which should shift nothing, yet its vacuum step lies 0.26 ± 0.05 V from that of the stack with no layer, for an unknown cause. So the zero of these shifts is unsure by about that much, and those from the blank were mostly more negative than the measured ones.", "threshold_shift_of_all_cells_V": {"mean": -0.555, "standard_error": 0.072, "cells": 128, "mean_from_the_stack_with_no_layer": -0.291}, "r2SCAN": {"vacuum_step_hafnia_less_silica_eV": -0.262, "slab_gap_eV": 3.981, "highest_filled_state_shares": {"O": 0.93, "Si": 0.03, "Hf": 0.01, "Sr": 0.02, "Th": 0.0}, "lowest_empty_state_shares": {"O": 0.59, "Si": 0.09, "Hf": 0.11, "Sr": 0.09, "Th": 0.12}, "threshold_shift_V": -0.909, "largest_force_left_eV_per_angstrom": 0.393, "dopants": {"Sr": {"effective_coordination_number": 5.4, "oxygen_bond_angstrom": 2.565, "share_of_its_oxygens_on_Si": 0.75, "share_of_its_oxygens_on_Hf": 0.33}, "Th": {"effective_coordination_number": 5.29, "oxygen_bond_angstrom": 2.334, "share_of_its_oxygens_on_Si": 0.34, "share_of_its_oxygens_on_Hf": 0.66}}, "Si_O_Si_bridges": 42, "oxygens_on_one_Si": 12, "O_O_bonds": 0}, "structure_from_the_learned_potentials": {"cell_angstrom": [10.5, 10.5, 29.0], "elements": "O O O O O Si Si O O O O O O O Si O O Si O O O Si Si Si Si O O Si O O O Si O Si O O O O O O O Si O O O Si O Si O O Si Si O O Si O Si O O Si Si O O O Si O Si O O Si O Si Hf Hf Hf Hf Hf O O O O Hf O O Hf O Hf Hf Hf O O O O Hf O Hf O O O O O O O O O O O O O O O Hf Hf O Hf O Hf O O O Hf O Hf O O O O Hf O Hf O Hf Hf Hf O O O O O O O O O Hf Sr Sr O O Th O O O O Th O Th O O O O O O Th O Th Th", "tags": "1110111100111110000111101000101100000110110110000100000100101100011000012121212121222121221112221112222122112112122122121111221111112122122122111111111111111111111111", "positions_angstrom": [[2.706, 7.739, 12.808], [4.927, 7.236, 11.379], [2.03, 4.522, 9.854], [6.349, 4.383, 5.534], [6.677, 9.121, 8.823], [4.34, 7.749, 12.807], [3.346, 4.196, 10.712], [4.311, 9.435, 12.7], [3.03, 7.819, 5.886], [0.044, 4.913, 8.264], [0.069, 0.264, 9.748], [8.274, 1.914, 11.818], [7.362, 8.082, 11.332], [6.586, 3.097, 9.853], [3.712, 0.996, 10.35], [4.617, 9.996, 6.054], [5.6, 1.878, 5.54], [1.66, 4.864, 8.32], [2.139, 3.711, 7.288], [4.183, 4.96, 18.063], [6.825, 5.504, 11.822], [7.928, 2.28, 10.308], [2.497, 9.404, 9.056], [7.954, 4.515, 5.798], [6.428, 6.767, 10.934], [3.749, 8.804, 8.235], [10.024, 2.492, 7.22], [2.183, 3.877, 5.667], [7.711, 0.788, 9.666], [4.959, 3.397, 7.613], [2.847, 0.78, 11.681], [9.983, 3.16, 14.533], [3.728, 3.622, 5.237], [8.817, 10.15, 5.934], [9.662, 0.844, 5.202], [1.021, 2.878, 5.072], [1.15, 9.013, 8.233], [5.239, 0.338, 10.433], [6.563, 6.616, 9.292], [2.187, 6.271, 7.725], [8.577, 3.686, 13.948], [6.343, 0.107, 9.209], [5.723, 0.973, 8.013], [9.357, 8.486, 9.611], [2.9, 0.507, 9.056], [6.803, 7.678, 8.085], [1.872, 5.429, 5.259], [10.202, 9.527, 8.716], [5.679, 7.827, 6.916], [3.984, 2.634, 10.067], [5.149, 3.364, 5.986], [10.038, 2.383, 5.592], [9.385, 9.998, 7.435], [8.171, 4.303, 7.413], [5.798, 0.552, 6.43], [4.599, 4.857, 9.873], [9.48, 3.697, 8.162], [8.848, 3.365, 5.052], [9.86, 7.062, 11.757], [4.233, 8.568, 6.721], [9.034, 8.264, 11.212], [9.162, 3.08, 9.624], [7.244, 10.468, 6.051], [8.555, 5.945, 5.281], [9.135, 7.288, 6.001], [3.197, 4.129, 12.25], [5.219, 3.524, 9.181], [8.223, 7.359, 7.36], [0.26, 7.228, 6.178], [1.817, 6.752, 6.214], [8.934, 8.699, 5.199], [2.654, 9.44, 12.232], [1.135, 1.376, 23.512], [5.126, 5.01, 19.835], [3.73, 3.126, 22.427], [8.392, 7.954, 16.065], [8.978, 6.626, 22.404], [3.926, 3.267, 20.219], [2.613, 4.874, 22.132], [3.789, 6.56, 20.376], [7.858, 4.876, 22.119], [2.728, 3.464, 18.463], [5.101, 3.13, 23.9], [7.543, 10.12, 23.937], [6.395, 1.374, 23.523], [8.251, 7.023, 14.326], [3.731, 6.627, 22.424], [7.519, 4.495, 17.774], [8.976, 10.125, 22.403], [2.287, 3.123, 23.948], [6.057, 0.609, 17.024], [10.335, 7.292, 16.244], [4.596, 1.719, 14.612], [6.395, 4.875, 23.52], [10.345, 3.125, 23.879], [1.139, 4.873, 23.514], [9.125, 3.2, 20.301], [6.46, 9.862, 19.646], [2.369, 6.441, 15.793], [5.14, 1.382, 21.942], [5.14, 8.376, 21.94], [7.544, 6.626, 23.935], [2.286, 6.626, 23.941], [8.335, 1.454, 18.503], [7.859, 8.375, 22.116], [10.387, 1.379, 21.922], [6.401, 3.51, 19.186], [2.171, 3.852, 16.591], [10.388, 8.38, 21.924], [0.375, 0.421, 18.082], [3.73, 10.187, 20.277], [6.397, 8.373, 23.519], [3.197, 8.375, 19.718], [7.543, 3.127, 23.937], [1.139, 8.377, 23.512], [1.343, 8.334, 19.075], [3.728, 10.129, 22.423], [5.099, 10.129, 23.895], [8.811, 9.901, 15.767], [2.284, 10.126, 23.944], [4.148, 0.661, 16.23], [9.471, 6.529, 20.277], [10.394, 4.711, 19.793], [6.955, 5.791, 16.383], [10.346, 6.627, 23.878], [5.099, 6.627, 23.9], [9.356, 10.126, 20.328], [6.538, 8.205, 18.621], [1.024, 2.883, 19.444], [9.992, 8.359, 19.67], [3.77, 1.753, 17.914], [0.849, 5.544, 16.724], [8.976, 3.126, 22.404], [10.014, 1.431, 19.632], [2.612, 1.378, 22.129], [10.388, 4.874, 21.926], [6.438, 8.281, 16.638], [2.614, 8.379, 22.131], [5.138, 4.88, 21.941], [8.577, 8.217, 18.229], [10.343, 10.131, 23.877], [7.859, 1.375, 22.126], [5.175, 7.22, 14.056], [7.964, 1.229, 16.641], [6.761, 10.293, 12.554], [0.497, 6.869, 13.7], [4.469, 8.041, 18.27], [9.757, 1.924, 15.602], [4.495, 6.617, 16.301], [3.0, 9.536, 16.246], [1.316, 9.875, 13.074], [9.126, 9.7, 12.044], [0.238, 4.549, 15.025], [5.531, 1.28, 19.489], [2.44, 9.001, 10.622], [0.875, 10.324, 16.108], [1.479, 5.316, 18.681], [9.495, 4.819, 17.931], [6.607, 6.194, 19.103], [0.507, 2.541, 13.384], [2.222, 1.417, 15.605], [7.352, 3.104, 16.405], [0.06, 0.929, 11.828], [4.73, 4.694, 14.937], [3.031, 3.3, 14.493], [6.992, 5.182, 14.064]]}, "structure_after_r2SCAN": {"cell_angstrom": [10.5, 10.5, 29.0], "elements": "O O O O O Si Si O O O O O O O Si O O Si O O O Si Si Si Si O O Si O O O Si O Si O O O O O O O Si O O O Si O Si O O Si Si O O Si O Si O O Si Si O O O Si O Si O O Si O Si Hf Hf Hf Hf Hf O O O O Hf O O Hf O Hf Hf Hf O O O O Hf O Hf O O O O O O O O O O O O O O O Hf Hf O Hf O Hf O O O Hf O Hf O O O O Hf O Hf O Hf Hf Hf O O O O O O O O O Hf Sr Sr O O Th O O O O Th O Th O O O O O O Th O Th Th", "tags": "1110111100111110000111101000101100000110110110000100000100101100011000012121212121222121221112221112222122112112122122121111221111112122122122111111111111111111111111", "positions_angstrom": [[2.93, 7.586, 12.762], [5.032, 7.016, 11.252], [2.061, 4.541, 9.851], [6.349, 4.383, 5.534], [6.66, 9.104, 8.841], [4.569, 7.584, 12.692], [3.409, 4.261, 10.672], [4.524, 9.263, 12.554], [3.03, 7.819, 5.886], [0.044, 4.913, 8.264], [0.1, 0.202, 9.808], [8.254, 1.907, 11.852], [7.469, 7.86, 11.302], [6.603, 3.011, 9.841], [3.772, 0.962, 10.362], [4.617, 9.996, 6.054], [5.6, 1.878, 5.54], [1.66, 4.864, 8.32], [2.139, 3.711, 7.288], [5.023, 4.67, 17.709], [7.01, 5.262, 11.611], [7.983, 2.252, 10.323], [2.494, 9.386, 9.065], [7.954, 4.515, 5.798], [6.548, 6.579, 10.841], [3.749, 8.804, 8.235], [10.024, 2.492, 7.22], [2.183, 3.877, 5.667], [7.783, 0.77, 9.636], [4.959, 3.397, 7.613], [3.028, 0.613, 11.727], [10.741, 3.103, 13.813], [3.728, 3.622, 5.237], [8.817, 10.15, 5.934], [9.662, 0.844, 5.202], [1.021, 2.878, 5.072], [1.15, 9.013, 8.233], [5.307, 0.351, 10.412], [6.609, 6.529, 9.195], [2.187, 6.271, 7.725], [9.637, 4.082, 13.198], [6.397, 0.112, 9.198], [5.723, 0.973, 8.013], [9.281, 8.505, 9.533], [2.906, 0.489, 9.097], [6.803, 7.678, 8.085], [1.872, 5.429, 5.259], [10.202, 9.527, 8.716], [5.679, 7.827, 6.916], [3.999, 2.621, 10.111], [5.149, 3.364, 5.986], [10.038, 2.383, 5.592], [9.385, 9.998, 7.435], [8.171, 4.303, 7.413], [5.798, 0.552, 6.43], [4.642, 4.838, 9.774], [9.48, 3.697, 8.162], [8.848, 3.365, 5.052], [10.118, 6.987, 11.403], [4.233, 8.568, 6.721], [9.096, 8.138, 11.129], [9.17, 3.094, 9.62], [7.244, 10.468, 6.051], [8.555, 5.945, 5.281], [9.135, 7.288, 6.001], [3.371, 4.359, 12.213], [5.255, 3.472, 9.174], [8.223, 7.359, 7.36], [0.26, 7.228, 6.178], [1.817, 6.752, 6.214], [8.934, 8.699, 5.199], [2.863, 9.294, 12.191], [2.098, 1.04, 23.088], [6.047, 4.7, 19.416], [4.693, 2.79, 22.004], [9.21, 7.732, 15.653], [9.941, 6.29, 21.98], [4.856, 2.916, 19.808], [3.576, 4.538, 21.708], [4.694, 6.224, 19.969], [8.821, 4.54, 21.696], [3.616, 3.162, 18.077], [6.064, 2.794, 23.477], [8.506, 9.784, 23.514], [7.358, 1.038, 23.1], [8.84, 6.73, 14.012], [4.694, 6.291, 22.001], [8.376, 4.16, 17.287], [9.939, 9.789, 21.979], [3.25, 2.787, 23.525], [6.995, 0.422, 16.304], [11.13, 6.984, 15.766], [5.379, 1.378, 14.058], [7.358, 4.539, 23.097], [11.308, 2.789, 23.455], [2.102, 4.537, 23.09], [10.022, 2.835, 19.872], [7.431, 9.652, 19.124], [3.16, 6.218, 15.592], [6.103, 1.046, 21.518], [6.103, 8.04, 21.517], [8.507, 6.29, 23.511], [3.249, 6.29, 23.517], [9.405, 1.348, 17.772], [8.822, 8.039, 21.693], [11.35, 1.043, 21.499], [7.267, 3.17, 18.658], [3.024, 3.519, 16.224], [11.351, 8.044, 21.5], [1.315, 0.032, 17.569], [4.651, 9.853, 19.862], [7.36, 8.037, 23.095], [4.064, 8.043, 19.355], [8.506, 2.791, 23.513], [2.102, 8.041, 23.088], [2.251, 8.026, 18.549], [4.691, 9.793, 22.0], [6.062, 9.793, 23.472], [9.787, 9.634, 15.405], [3.248, 9.79, 23.521], [5.003, 0.388, 15.764], [10.407, 6.213, 19.87], [11.245, 4.365, 19.382], [7.594, 5.477, 16.038], [11.309, 6.291, 23.455], [6.062, 6.291, 23.477], [10.286, 9.817, 19.872], [7.47, 7.896, 18.28], [1.904, 2.543, 18.994], [10.918, 8.037, 19.246], [4.692, 1.472, 17.475], [1.667, 5.251, 16.374], [9.939, 2.79, 21.98], [10.923, 1.089, 19.069], [3.575, 1.042, 21.705], [11.35, 4.538, 21.502], [7.321, 8.047, 16.328], [3.577, 8.043, 21.707], [6.101, 4.544, 21.517], [9.497, 7.868, 17.836], [11.306, 9.795, 23.454], [8.822, 1.039, 21.702], [5.576, 7.127, 13.836], [8.86, 0.997, 15.965], [6.781, 10.359, 12.557], [0.797, 6.173, 13.104], [5.395, 7.75, 17.979], [10.191, 1.629, 14.34], [5.275, 6.422, 16.003], [4.13, 9.107, 15.859], [1.604, 9.694, 13.177], [9.185, 9.506, 12.065], [1.142, 4.103, 14.744], [6.367, 0.998, 19.086], [2.462, 8.904, 10.611], [1.898, 9.544, 15.734], [2.334, 4.991, 18.302], [10.336, 4.555, 17.514], [7.533, 5.868, 18.756], [1.269, 2.594, 12.634], [3.02, 0.925, 15.207], [8.322, 2.965, 15.71], [0.151, 0.668, 11.992], [5.398, 4.371, 14.526], [3.67, 2.998, 14.152], [7.606, 4.826, 13.756]]}, "run_times": ["melt and quench of 2 cells with the learned potential PET-MAD, 64 runs (166 atoms): 2,112 to 5,669 s each on 4 vCPUs (AMD EPYC, Intel Xeon).", "r²SCAN relaxation, 128 runs (166 atoms): 172 to 1,540 s each on 16 vCPUs (AMD EPYC, Intel Xeon).", "HSE06 single point, 4 runs (166 atoms): 456 to 964 s each on 16 vCPUs (AMD EPYC, Intel Xeon)."]}